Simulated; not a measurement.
{"step": "SiH2I* → SiHI* + H*", "face": "Mo(110)", "about": "Part of a network of reactions for the thermal atomic layer deposition of Mo on itself. The slab was cut from the crystal at rev-vdW-DF2's lattice (a = 3.149 Å), and is 6.7 Å thick, with its lowest 50% of atoms held. In rev-vdW-DF2's tests of this slab with Cl, CO and an adatom, a finer k-mesh than the energies' moved an energy of adsorption by up to 0.03 eV (1.5%), a wider cell (where the site was the same) by 0.02 eV (0.8%), and more held layers by 0.02 eV (0.9%), where the percentages are of those energies' mean size. ", "method": "Plane-wave PAW DFT in our DFT code. rev-vdW-DF2 made the structures and vibrations, from starts that learned potentials proposed, and r²SCAN+rVV10, optB88-vdW and RPBE are single points on those structures. optB88-vdW is close kin to rev-vdW-DF2, so their agreement shows little, and RPBE has no dispersion, so it binds large fragments too weakly. A star marks what is adsorbed. Each fragment is alone in its cell on a clean face, where a film that grows is crowded and rough. Energies are electronic, with no zero-point energy unless they say so. The slab is Mo64, with its lowest 32 atoms held, in a cell of 1.12 nm² by 25 Å, with a dipole correction. Its k-mesh is 2×2 shifted for structures and 3×3 for energies, which are extrapolated from a Gaussian smearing of 0.2 eV. Each energy had a search for lower electronic states. rev-vdW-DF2's also tested for a magnet, and the other methods have spin only where it found one. Wavenumbers are with the slab held still, so by the reduced mass the stretch of a bond to one of its atoms is too low, by up to about half where that atom is much the lighter. Reactants and products are each at their lowest found, and apart, from runs that aren't among those timed here. Atoms count as bonded within 1.22 times the sum of their covalent radii plus 0.1 Å, and hollows of different stacking aren't told apart.", "search": "The learned potential PET-MAD began 18 scans and 40 guesses with the bonds half made, and refined the lowest, which it also tried at 24 other places. Another learned potential climbed from 32 copies of the lowest tops. DFT tried 1 of the lowest paths, and a lower one may exist. Moves between sites and conformers are taken to be faster than the step. One calculator jumped between all these structures, which is the likely cause of any warning on its trajectory's energy.", "known_errors": ["Against 15 barriers of small molecules on Ru, Rh, Ir and NiAl, derived from measurements (three are those of functionals that match molecular beams, one of them RPBE), the mean absolute error was 0.41 eV (46% of the mean size) in rev-vdW-DF2, 0.50 (55%) in r²SCAN+rVV10, 0.35 (39%) in optB88-vdW and 0.16 (18%) in RPBE. On average rev-vdW-DF2 put the 7 from the gas 0.56 eV (77%) too low, the 5 splittings on the surface 0.29 eV (31%) too low and the 3 recombinations 0.28 eV (22%) too high. In rev-vdW-DF2, 29 differences between them of over 0.2 eV (0.87 on average) were 58% off, and 86% had the right sign. So rev-vdW-DF2 missed our pass mark (0.2 eV and 25%, with differences under 50% off and 85% right in sign). RPBE met it. Trends between faces are barely tested. No measured case had a halogen, a precursor or a large ligand, or was on Mo or a silicide.", "A random 162 steps were searched again on PET-MAD alone, about three times as hard and from another seed. In rev-vdW-DF2 its top was over 0.1 eV lower (about 14% of a typical barrier) in 24, and that much higher in 11. Only 10 of the lower ones were converged saddles that lead to the products, and those were at most 0.5 eV lower.", "As a test of the program alone, VASP made r²SCAN+rVV10 single points on the same structures for 1099 steps of smaller fragments without spin. Its barriers differed from our DFT code's by a mean 0.004 eV (0.6% of their mean size), and by at most 0.03."], "outcome": "The top is a saddle that was converged on DFT's forces, with a negative curvature along its mode. DFT relaxations from its two sides gave the structures before and after it. Those could stop at 0.05 eV/Å, so either may be a shelf and no true minimum.", "top_above_the_reactants_eV": {"rev-vdW-DF2": 0.11, "r²SCAN+rVV10": 0.11, "optB88-vdW": 0.13, "RPBE": 0.11, "range": "0.02 eV, 17% of their mean size (0.02 eV without RPBE)"}, "reaction_energy_eV": {"rev-vdW-DF2": -0.46, "r²SCAN+rVV10": -0.51, "optB88-vdW": -0.44, "RPBE": -0.46, "range": "0.07 eV, 15% of their mean size (0.07 eV without RPBE)", "signs": "agree"}, "rates": {"about": "By transition-state theory, at kT/h over the highest in free energy of the top and the two sides, with no tunnelling, diffusion or count of equivalent paths. Where two fragments meet, a constant is per site, and is to be multiplied by both coverages. The adsorbate's atoms vibrate harmonically on a rigid slab, with imaginary modes and those under 50 cm⁻¹ raised to that, which understates the entropy of what is loosely bound.", "°C": [200, 300, 400], "forward": {"rev-vdW-DF2_zero_point_change_to_the_top_eV": -0.08, "rev-vdW-DF2_prefactor_over_the_top_at_300_°C_per_s": "1.3e+13", "log10_rate_constant_per_s": {"rev-vdW-DF2": [12.7, 12.8, 12.9], "r²SCAN+rVV10": [12.7, 12.9, 13.0], "optB88-vdW": [12.5, 12.7, 12.8], "RPBE": [12.8, 12.9, 13.0], "range": [0.3, 0.2, 0.2], "range_without_RPBE": [0.2, 0.2, 0.2]}}, "backward": {"rev-vdW-DF2_zero_point_change_to_the_top_eV": -0.05, "rev-vdW-DF2_prefactor_over_the_top_at_300_°C_per_s": "5.6e+12", "log10_rate_constant_per_s": {"rev-vdW-DF2": [7.2, 8.2, 8.9], "r²SCAN+rVV10": [6.7, 7.8, 8.6], "optB88-vdW": [7.1, 8.1, 8.9], "RPBE": [7.2, 8.2, 8.9], "range": [0.5, 0.4, 0.3], "range_without_RPBE": [0.5, 0.4, 0.3]}}}, "in_rev-vdW-DF2": {"apart": {"SiH2I*": "Si to 3 Mo; H to 1 Mo (×2)", "H*": "H to 3 Mo", "SiHI*": "Si to 4 Mo; H to 1 Mo"}, "along_the_path": {"before": {"eV_against_the_top_on_the_structures_mesh": -0.11, "parting_Si1–H3_Å": 1.69, "bonded": "Si to 3 Mo; H to 1 Mo (×2)"}, "top": {"eV_against_the_top_on_the_structures_mesh": 0.0, "parting_Si1–H3_Å": 1.85, "bonded": "Si to 3 Mo; H to 1 Mo (×2)"}, "after": {"eV_against_the_top_on_the_structures_mesh": -0.39, "parting_Si1–H3_Å": 2.83, "bonded": "Si to 3 Mo; H to 1 Mo; H to 3 Mo"}}, "at_the_top": {"bonds_to_the_slab_Å": {"Si1–Mo(s)": [2.5, 2.52, 2.53], "H2–Mo(s)": [1.82], "H3–Mo(s)": [1.83]}, "own_bonds_Å": {"Si1–H2": 1.82, "Si1–H3": 1.85, "Si1–I4": 2.46}, "bader_charge_e": -0.62, "bader_charges_e": {"Si1": 0.69, "H2": -0.42, "H3": -0.43, "I4": -0.46}, "work_function_eV": {"clean": 4.84, "with_it": 4.97}, "d_band_centre_of_the_bonded_atoms_when_clean_eV": -0.21, "largest_move_of_a_slab_atom_Å": 0.13, "wavenumbers_cm-1": "397i 26 32 109 192 201 424 453 514 595 1514 1530", "structure_Å": "Si1 0.00 0.00 1.85; H2 -1.53 0.99 1.93; H3 0.12 -1.84 1.68; I4 0.24 -0.13 4.30; Mo(s) -1.52 1.03 0.11; Mo(s) -0.57 -1.61 0.00; Mo(s) 1.32 1.03 0.00"}}, "run_times": ["a search for a fragment's poses with the learned potential PET-MAD (68 atoms): 220 s on 16 vCPUs (AMD EPYC).", "a search for a step's saddles with the learned potential PET-MAD (68 atoms): 679 s on 16 vCPUs (Intel Xeon).", "rev-vdW-DF2 search for a saddle and its ends in our DFT code, with the learned potential PET-MAD choosing the steps, 2 runs (68 atoms): 114 to 2,683 s each on 16 vCPUs (AMD EPYC, Intel Xeon).", "rev-vdW-DF2 relaxation of a slab in our DFT code (64 atoms): 29 s on 16 vCPUs (AMD EPYC).", "rev-vdW-DF2 single point on a slab in our DFT code, with a search for lower electronic states, 3 runs (64 to 68 atoms): 20 to 336 s each on 16 vCPUs (AMD EPYC).", "r²SCAN+rVV10 single point on a slab in our DFT code, with a search for lower electronic states, 2 runs (64 to 68 atoms): 166 to 192 s each on 16 vCPUs (AMD EPYC, Intel Xeon).", "optB88-vdW single point on a slab in our DFT code, with a search for lower electronic states, 2 runs (64 to 68 atoms): 41 to 62 s each on 16 vCPUs (AMD EPYC, Intel Xeon).", "RPBE single point on a slab in our DFT code, with a search for lower electronic states, 2 runs (64 to 68 atoms): 45 to 47 s each on 16 vCPUs (AMD EPYC).", "searches for saddles and their ends with a learned potential, and not DFT (68 atoms): 10 s on one shared H100.", "rev-vdW-DF2 force constants of an adsorbate by finite differences in our DFT code (68 atoms): 449 s on 16 vCPUs (Intel Xeon)."]}